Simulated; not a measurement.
{"formula": "BaAl2Sb2O7", "space_group": "R32", "property": "Pockels effect", "method": {"name": "r²SCAN perturbation theory for χ⁽²⁾, the Raman tensors, the Born charges and the vibrations at Γ, in a clamped cell at 0 K and at low optical frequency", "program": "The DFT code, with our own scripts for combining those by Veithen, Gonze and Ghosez's formula", "known_error": "In our tests on ten bulk crystals with gaps over 1.5 eV in r²SCAN, a main entry was typically 16% from the measured one and 0.6 to 1.3 times it, but three or four times off against films of AlN and GaN, and other entries were rougher."}, "notes": ["r is in Voigt's notation, with x along a and z along c. Symmetry gives the entries that aren't listed, and all change sign in the inverted crystal.", "Each largest value is over all polarisations of the light and directions of the field. The field's sense, which isn't given, is the one that makes r positive, and its parts' signs follow that.", "A field E changes the refractive index n by −n³rE/2.", "The values leave out spin–orbit coupling.", "The remaining notes are on the crystal's structure and ground state.", "The gap in r²SCAN is typically 20 to 30% too narrow, by our tests."], "structure": {"cell": {"a": 5.461, "c": 24.014}, "sites": [["Ba", "3a", 0, 0, 0], ["Al", "6c", 0, 0, 0.4286], ["Sb", "6c", 0, 0, 0.2205], ["O", "3b", 0, 0, 0.5], ["O", "18f", -0.0001, 0.5899, 0.0691]], "relaxed_in": "r²SCAN", "starting_structure": "a calculated one from the Materials Project"}, "values": {"largest_r_pm_per_V": 1.35, "largest_n3r_pm_per_V": 8.19, "largest_n3r_over_the_permittivity_along_the_field_pm_per_V": 0.9, "of_the_largest_r": {"light_polarised": "at θ = 68° from z and φ = 30° from x", "field": "along b", "electrons_part_pm_per_V": 0.71, "ions_part_pm_per_V": 0.64, "clamped_permittivity_along_the_field": 9.12, "vibrations_that_give_most": [{"frequency_cm-1": 85, "part_pm_per_V": 0.66, "kinetic_energy": "65% on Ba, 23% on Sb and 12% on O"}, {"frequency_cm-1": 222, "part_pm_per_V": 0.21, "kinetic_energy": "75% on O and 16% on Sb"}, {"frequency_cm-1": 378, "part_pm_per_V": -0.2, "kinetic_energy": "69% on O and 28% on Al"}]}, "r_pm_per_V": {"r11": 1.12, "r41": 0.55}, "electrons_parts_pm_per_V": {"r11": 0.83, "r41": 0.0}, "ions_parts_pm_per_V": {"r11": 0.29, "r41": 0.55}, "refractive_indices_for_light_polarised": {"across c": 1.84, "along c": 1.73}}, "ground_state": {"method": "r²SCAN", "program": "dft", "energy_above_hull_meV_per_atom": 2, "magnetic_order": "none"}, "notes_on_the_results": {"notes": ["The electrons' response keeps r²SCAN's own gap, which is about 3.8 eV on its k-mesh, though a mesh can miss the band edges. The cell is clamped, as above its acoustic resonances, so the part that a piezoelectric strain adds is left out.", "The product n³r is largest for about the same light and field as r.", "The ratio of n³r to the clamped permittivity along the field is largest for about the same light and field as r."]}, "run_times": {"this_property": ["r²SCAN DFPT Raman tensors and χ⁽²⁾ with their ground state (12 atoms, 3×3×3 k-mesh, 4×4×4 k-mesh for the density and further k-points of its own for the field's response): 31 s on 16 vCPUs (AMD EPYC).", "r²SCAN DFPT Γ-point phonons, permittivity and Born charges with their ground state (12 atoms, 49 k-points, further k-points of its own for the field's response): 14 s on 16 vCPUs (AMD EPYC).", "Together these used 12 vCPU-minutes."]}}